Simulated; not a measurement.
{"fragment": "CH3C", "formula": "C2H3", "face": "NiAl(100)", "about": "Part of a network of reactions for the thermal atomic layer deposition of NiAl on itself. The slab was cut from the crystal at rev-vdW-DF2's lattice (a = 2.881 Å), and is 8.6 Å thick, with its lowest 57% of atoms held and Al outermost. In rev-vdW-DF2 its surface energy is 26% above that of the lowest face that was tried, (110), at chemical potentials midway between those of the film's equilibria with its two neighbouring solids. In rev-vdW-DF2's tests of this slab with Cl, CO and an adatom, a finer k-mesh than the energies' moved an energy of adsorption by up to 0.02 eV (1.4%), a wider cell (where the site was the same) by 0.007 eV (0.4%), and more held layers by 0.03 eV (1.9%), where the percentages are of those energies' mean size.", "method": "Plane-wave PAW DFT. rev-vdW-DF2 made the structures and vibrations, from starts that learned potentials proposed, and r²SCAN+rVV10, optB88-vdW and RPBE are single points on those structures. optB88-vdW is close kin to rev-vdW-DF2, so their agreement shows little, and RPBE has no dispersion, so it binds large fragments too weakly. A star marks what is adsorbed. Each fragment is alone in its cell on a clean face, where a film that grows is crowded and rough. Energies are electronic, with no zero-point energy unless they say so. The slab is Al48Ni36, with its lowest 48 atoms held, in a cell of 1.00 nm² by 27.5 Å, with a dipole correction. Its k-mesh is 2×2 shifted for structures and 3×3 shifted for energies, which are extrapolated from a Gaussian smearing of 0.2 eV. Each energy had a search for lower electronic states. rev-vdW-DF2's also tested for a magnet, and the other methods have spin only where it found one. Free molecules and solids were relaxed in rev-vdW-DF2 too, in cells and meshes of their own, and each method has one cutoff for them and the slab. Atoms count as bonded within 1.22 times the sum of their covalent radii plus 0.1 Å, and hollows of different stacking aren't told apart. Wavenumbers are with the slab held still, so by the reduced mass the stretch of a bond to one of its atoms is too low, by up to about half where that atom is much the lighter.", "search": "The learned potential PET-MAD relaxed 40 starts, which were made by docking it at random sites. It then tried 16 changes to the lowest. Another learned potential relaxed 96 more starts. DFT relaxed 2 of the proposed structures.", "known_errors": ["Against 9 binding energies of H, O and small molecules on Ru, Rh and Ir, derived from measurements, the mean absolute error was 0.33 eV (29% of the mean size) in rev-vdW-DF2, 0.49 (43%) in r²SCAN+rVV10, 0.33 (29%) in optB88-vdW and 0.29 (25%) in RPBE. In rev-vdW-DF2, all of them were too strong. RPBE's error is mostly that of NH₃ and two alkanes, which it binds too weakly or not at all. In rev-vdW-DF2, 7 differences between them of over 0.2 eV (0.61 on average) were 25% off, and 100% had the right sign. So rev-vdW-DF2 missed our pass mark (0.2 eV and 25%, with differences under 50% off and 85% right in sign). Trends between faces are barely tested. No measured case had a halogen, a precursor or a large ligand, or was on Mo or a compound.", "A random 75 early fragments were searched again, about three times as hard and from another seed. In rev-vdW-DF2 that found a state over 0.1 eV lower (3% of a mean formation energy) in 6 of them, by at most 0.8 eV. The larger ones among them had had about 50 to 65 starts on PET-MAD, where later ones have 112."], "formation_energy_eV": {"reaction": "2 CH4(g) → CH3C* + 2.5 H2(g)", "rev-vdW-DF2": 1.39, "r²SCAN+rVV10": 1.6, "optB88-vdW": 1.3, "RPBE": 1.87, "range": "0.57 eV, 37% of their mean size (0.30 eV without RPBE)", "signs": "agree"}, "in_rev-vdW-DF2": {"bonded": "C to 4 Al", "bonds_to_the_slab_Å": {"C1–Al(s)": [2.16, 2.16, 2.17, 2.18]}, "own_bonds_Å": {"C1–C2": 1.54, "C2–H3": 1.1, "C2–H4": 1.1, "C2–H5": 1.1}, "bader_charge_e": -2.09, "bader_charges_e": {"C1": -2.08, "C2": 0.03, "H3": -0.01, "H4": -0.01, "H5": -0.01}, "work_function_eV": {"clean": 4.22, "with_it": 4.07}, "largest_move_of_a_slab_atom_Å": 0.41, "wavenumbers_cm-1": "35 140 142 306 359 363 955 997 997 1350 1428 1431 2900 2956 2960", "structure_Å": "C1 0.00 0.00 1.12; C2 0.01 0.01 2.66; H3 0.42 -0.92 3.08; H4 0.61 0.85 3.06; H5 -1.01 0.13 3.08; Al(s) -0.37 1.82 0.01; Al(s) 1.82 0.35 0.01; Al(s) -1.83 -0.38 0.01; Al(s) 0.36 -1.84 0.01"}, "doubts": ["Some of these results are doubtful; see the notes after them."], "notes_on_the_results": {"doubts": ["In DFT 1 of its 2 starts didn't stay whole, and the lowest of those became CH2C* + H*, so this minimum may be a high and short-lived one, whose energy is no guide to how strongly the face binds it."]}, "run_times": ["a search for a fragment's poses with the learned potential PET-MAD (89 atoms): 184 s on 16 vCPUs (AMD EPYC).", "relaxations with a learned potential, and not DFT (89 atoms): 13 s on one shared H100.", "rev-vdW-DF2 relaxation of a slab, 3 runs (84 to 89 atoms): 53 to 275 s each on 16 vCPUs (AMD EPYC, Intel Xeon).", "rev-vdW-DF2 single point on a slab, with a search for lower electronic states, 3 runs (84 to 89 atoms): 37 to 424 s each on 16 vCPUs (AMD EPYC, Intel Xeon).", "r²SCAN+rVV10 single point on a slab, with a search for lower electronic states, 2 runs (84 to 89 atoms): 130 to 273 s each on 16 vCPUs (AMD EPYC, Intel Xeon).", "optB88-vdW single point on a slab, with a search for lower electronic states, 2 runs (84 to 89 atoms): 49 to 73 s each on 16 vCPUs (AMD EPYC, Intel Xeon).", "RPBE single point on a slab, with a search for lower electronic states, 2 runs (84 to 89 atoms): 44 to 78 s each on 16 vCPUs (Intel Xeon).", "rev-vdW-DF2 force constants of an adsorbate by finite differences in the DFT code (89 atoms): 429 s on 16 vCPUs (AMD EPYC)."]}